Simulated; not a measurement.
{"formula": "Na2MgTe2", "space_group": "Ibam", "property": "effective masses", "method": {"name": "r²SCAN+rVV10 without spin–orbit coupling or phonons, as the bare bands' conductivity masses, averaged over each edge's carriers at 300 K", "program": "The DFT code and BoltzTraP2 26.3.1", "known_error": "In our tests against HSE06 with spin–orbit coupling, r²SCAN's mean masses were 8% off for the electrons of 12 semiconductors and 13% off for the holes of nine, which were mostly too light."}, "notes": ["A carrier's mass is the harmonic mean over directions.", "The distance to the next band is the least at one k-point, among the states within 0.1 eV of the edge.", "Spin–orbit coupling on its heavy atoms can change the masses markedly.", "Coordinates of k are in the reciprocal axes of the conventional cell.", "The remaining notes are on the crystal's structure and ground state.", "The gap in r²SCAN+rVV10 is typically 20 to 30% too narrow, by our tests.", "With spin–orbit coupling a gap in r²SCAN+rVV10 is usually too narrow, so it needn't be nearer the real one than the gap without."], "values": {"electron_mass_mₑ": 0.23, "electron_masses_by_direction_mₑ": {"along a": 0.21, "along c": 0.22, "along b": 0.26}, "electron_density_of_states_mass_mₑ": 0.22, "effective_density_of_conduction_states_at_300_K_per_cm3": 2.6e+18, "conduction_bottom_at": "Γ", "distance_to_the_next_conduction_band_eV": 0.13, "hole_mass_mₑ": 1.1, "hole_masses_by_direction_mₑ": {"along c": 0.64, "along b": 1.1, "along a": 3.9}, "hole_density_of_states_mass_mₑ": 3.0, "effective_density_of_valence_states_at_300_K_per_cm3": 1.3e+20, "valence_top_at": "near k = (0, 0, 0.51)", "distance_to_the_next_valence_band_eV": 0.08}, "structure": {"cell": {"a": 7.452, "b": 12.379, "c": 6.63}, "sites": [["Na", "8j", 0.1456, 0.3646, 0], ["Mg", "4a", 0, 0, 0.25], ["Te", "8j", 0.227, 0.1186, 0]], "relaxed_in": "r²SCAN+rVV10", "starting_structure": "a calculated one, made by putting other elements into a structure from the Materials Project or the Crystallography Open Database and relaxing it with the learned potential PET-OMat"}, "ground_state": {"method": "r²SCAN+rVV10", "program": "dft", "energy_above_hull_meV_per_atom": 15, "magnetic_order": "none"}, "notes_on_the_results": {"notes": ["The valence band comes within 0.02 eV of its top at Γ too."]}, "run_times": {"this_property": ["r²SCAN+rVV10 single point with band energies, 2 runs (10 atoms, 32 k-points): 14 s (bands at 1 k-point) and 24 s (bands at 40 k-points) on 4 vCPUs (Intel Xeon).", "r²SCAN+rVV10 single point with band energies, 5 runs (10 atoms, 32 k-points): from 9 s (bands at 243 k-points) to 27 s (bands at 320 k-points) on 16 vCPUs (Intel Xeon), summing to 84 s.", "BoltzTraP2, band interpolation and Boltzmann transport (10 atoms, 6 bands, 651 irreducible k-points): 27 s on 4 vCPUs (AMD EPYC).", "Together these used 27 vCPU-minutes."]}}